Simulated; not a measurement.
{"material": "amorphous Al₁O₁.₂₉N₀.₁₄ on InGaAs₂", "family": "amorphous insulators on silicon, germanium and other cubic channels", "design": {"channel": "InGaAs2", "host": "Al", "guest": "Al", "share": 0.3, "nitrogen": 0.1}, "what": "one periodic stack of amorphous Al₁O₁.₂₉N₀.₁₄ and InGaAs₂(001), with two interfaces", "formula": "Al71Ga24In24As40N11O102", "method": "A stack is periodic, with two abrupt interfaces on InGaAs₂(001), and has no native oxide, interlayer, hydrogen or fixed charge. Both of the channel's faces end in Ga and In. The insulator has just enough extra anions to take the electrons of the faces' cut bonds. The channel is an unstrained, ordered cell of eight atoms, and not a random alloy. The insulator was melted and quenched between the faces by the learned potential PET-MAD, with every mass set to 25 u, under restraints that keep the channel whole, its back bonds free of anions, the anions apart and the film unpolarised. Then r²SCAN relaxed it for up to about eight steps at one k-point, with the channel's inner planes held, and lined up the two sides by the potentials at their atoms. The insulator's edges are medians over 6 cells of the glass alone, which PET-MAD quenched and r²SCAN relaxed. They are from PBE0 with 1/ε∞ of exact exchange, in one snapshot of PET-MAD's zero-point and 300 K vibrations. The channel's edges are HSE06's at r²SCAN's lattice, with the valence edge raised as spin–orbit coupling raises r²SCAN's. The code is our DFT code, but for the channel's lattice and spin–orbit shift and the glass's ε∞, which are VASP's.", "check_against_measurements": {"summary": "This method failed its check, against internal photoemission from one group on 12 channels and photoemission from seven groups on silicon. Between channels, a change in the insulator's conduction edge over the channel's valence edge was 0.68 eV off (root mean square), where 0.5 was allowed and predicting no change gives 0.70. A change of insulator was 0.69 eV off for electrons, against 0.64, and 0.87 for holes, against 0.92. Without silica, both were about twice as far off as predicting no change. Against internal photoemission, the conduction edges of insulators other than silica lay 0.5 eV too low on silicon, on average, and 0.5 eV too high on germanium. Barriers for holes were 0.7 eV too high on average, and Al₂O₃'s and HfO₂'s on silicon 0.9 to 2.3 eV too high. Nine of the alloy channels weren't compared, SiGe among them. The channel's gap, which the barrier for electrons subtracts, is unchecked, as are the density, the permittivity and the bonds.", "properties": {}}, "caveats": ["The potential feels no long-range field, and it sets where the ions near the interface end up, and so the interface's dipole. Melting eight pairs again in r²SCAN moved their mean barriers by up to 0.7 eV, and the standard errors leave that out.", "A stack has a gap if r²SCAN gives it over 0.3 eV at its one k-point. The others are averaged in, and the mean is unsound if they are the majority.", "By our own rule, a cell is partly crystallised if its cations' strongest Bragg peak is over half a perfect crystal's. Glassy ones have 0.15 to 0.4 of it, and some lie between.", "The hybrid's gaps of these glasses can miss those of real films by about 2 eV either way. Silica's is 9.9 eV against a measured 8.9 (Afanas'ev and Stesmans, 2000)."], "against_photoemission": "This very pair wasn't compared. In the check's Al₂O₃ on InGaAs₂, the insulator's conduction edge over the channel's valence edge is 0.27 eV below one group's measured value, and the barrier for holes is 1.33 eV above what follows from that group's gap of the insulator. Nitrogen moves the valence edge, and this design may miss by another amount.", "this_stack": {"electron_barrier_ev": 3.201, "hole_barrier_ev": 2.759, "r2scan_gap_at_one_k_point_ev": 1.021}, "mean_of_all_stacks": {"electron_barrier_ev": 2.822, "hole_barrier_ev": 3.137, "percent_with_a_gap": 100.0}, "partly_crystallised": false, "strongest_bragg_peak_of_the_cations": 0.131, "mean_atom_of_the_channel_faces": {"bonds_to_insulator_anions": 2.125, "bonds_to_insulator_cations": 0.625, "bonds_along_the_face": 0.0, "share_with_under_four_bonds": 0.125}, "largest_force_left_ev_angstrom": 0.082, "quench_ps": 13.8, "structure_from_learned_potential": {"lattice_angstrom": [[11.782, 0.0, 0.0], [0.0, 11.782, 0.0], [0.0, 0.0, 31.754]], "sites_fractional": [["Ga", 0.05, 0.039, 0.4737], ["In", 0.2502, 0.2577, 0.4539], ["Ga", 0.0047, 0.5027, 0.4514], ["In", 0.2294, 0.7365, 0.4618], ["Ga", 0.4646, 0.0043, 0.4563], ["In", 0.7432, 0.2501, 0.459], ["Ga", 0.5024, 0.5357, 0.4756], ["In", 0.7129, 0.7632, 0.4785], ["As", 0.1149, 0.3762, 0.4076], ["As", 0.3891, 0.1429, 0.4094], ["As", 0.1118, 0.8877, 0.4202], ["As", 0.3872, 0.6313, 0.4183], ["As", 0.6121, 0.39, 0.4187], ["As", 0.8974, 0.1262, 0.423], ["As", 0.6062, 0.8813, 0.4205], ["As", 0.865, 0.6379, 0.4213], ["Ga", 0.9958, 0.2467, 0.3688], ["In", 0.2474, 0.9986, 0.3703], ["Ga", 0.9929, 0.7532, 0.3743], ["In", 0.2578, 0.5076, 0.3691], ["Ga", 0.5146, 0.2654, 0.3682], ["In", 0.7546, 0.0039, 0.3734], ["Ga", 0.4994, 0.7513, 0.3707], ["In", 0.7532, 0.5038, 0.3713], ["As", 0.1151, 0.125, 0.3246], ["As", 0.385, 0.375, 0.3246], ["As", 0.1151, 0.625, 0.3246], ["As", 0.385, 0.875, 0.3246], ["As", 0.6151, 0.125, 0.3246], ["As", 0.885, 0.375, 0.3246], ["As", 0.6151, 0.625, 0.3246], ["As", 0.885, 0.875, 0.3246], ["Ga", 0.0, 0.0, 0.2783], ["In", 0.25, 0.25, 0.2783], ["Ga", 0.0, 0.5, 0.2783], ["In", 0.25, 0.75, 0.2783], ["Ga", 0.5, 0.0, 0.2783], ["In", 0.75, 0.25, 0.2783], ["Ga", 0.5, 0.5, 0.2783], ["In", 0.75, 0.75, 0.2783], ["As", 0.1151, 0.375, 0.2319], ["As", 0.385, 0.125, 0.2319], ["As", 0.1151, 0.875, 0.2319], ["As", 0.385, 0.625, 0.2319], ["As", 0.6151, 0.375, 0.2319], ["As", 0.885, 0.125, 0.2319], ["As", 0.6151, 0.875, 0.2319], ["As", 0.885, 0.625, 0.2319], ["Ga", 0.0, 0.25, 0.1855], ["In", 0.25, 0.0, 0.1855], ["Ga", 0.0, 0.75, 0.1855], ["In", 0.25, 0.5, 0.1855], ["Ga", 0.5, 0.25, 0.1855], ["In", 0.75, 0.0, 0.1855], ["Ga", 0.5, 0.75, 0.1855], ["In", 0.75, 0.5, 0.1855], ["As", 0.1151, 0.125, 0.1391], ["As", 0.385, 0.375, 0.1391], ["As", 0.1151, 0.625, 0.1391], ["As", 0.385, 0.875, 0.1391], ["As", 0.6151, 0.125, 0.1391], ["As", 0.885, 0.375, 0.1391], ["As", 0.6151, 0.625, 0.1391], ["As", 0.885, 0.875, 0.1391], ["Ga", 0.9959, 0.9993, 0.0928], ["In", 0.2462, 0.2575, 0.093], ["Ga", 0.0023, 0.5018, 0.0907], ["In", 0.2494, 0.7494, 0.0946], ["Ga", 0.501, 0.003, 0.0944], ["In", 0.7477, 0.2519, 0.0931], ["Ga", 0.5014, 0.5027, 0.0923], ["In", 0.7544, 0.7428, 0.0905], ["As", 0.1124, 0.3711, 0.0434], ["As", 0.3877, 0.1328, 0.0468], ["As", 0.1256, 0.8821, 0.0471], ["As", 0.3734, 0.6235, 0.0464], ["As", 0.637, 0.3956, 0.0452], ["As", 0.8806, 0.1229, 0.0465], ["As", 0.6053, 0.8737, 0.0486], ["As", 0.9032, 0.6341, 0.0397], ["Ga", 0.0032, 0.2284, 0.9948], ["In", 0.2442, 0.0211, 0.9996], ["Ga", 0.0614, 0.7532, 0.9902], ["In", 0.2306, 0.5112, 0.9955], ["Ga", 0.4977, 0.2784, 0.0116], ["In", 0.7499, 0.9873, 0.0027], ["Ga", 0.4559, 0.7805, 0.0051], ["In", 0.8312, 0.4665, 0.9926], ["N", 0.0991, 0.1174, 0.9665], ["Al", 0.1691, 0.8008, 0.7614], ["Al", 0.071, 0.2221, 0.7773], ["O", 0.2252, 0.5566, 0.6399], ["O", 0.692, 0.4731, 0.9419], ["O", 0.5803, 0.4419, 0.8242], ["O", 0.5774, 0.8573, 0.6387], ["O", 0.6351, 0.1728, 0.5104], ["Al", 0.8357, 0.243, 0.7811], ["Al", 0.6113, 0.3217, 0.5298], ["Al", 0.2831, 0.2817, 0.5979], ["O", 0.4821, 0.3264, 0.957], ["O", 0.8378, 0.6801, 0.7312], ["O", 0.717, 0.2089, 0.8151], ["Al", 0.5995, 0.0078, 0.6414], ["O", 0.2089, 0.7858, 0.7055], ["O", 0.273, 0.7005, 0.7726], ["O", 0.6455, 0.5069, 0.7324], ["O", 0.242, 0.3656, 0.5071], ["Al", 0.2586, 0.8479, 0.5632], ["Al", 0.209, 0.1857, 0.9288], ["O", 0.2018, 0.8146, 0.5161], ["O", 0.6353, 0.254, 0.6725], ["O", 0.8183, 0.8419, 0.6632], ["O", 0.9164, 0.3876, 0.5923], ["O", 0.7305, 0.8192, 0.8906], ["Al", 0.5091, 0.7143, 0.833], ["N", 0.499, 0.6337, 0.5951], ["Al", 0.5417, 0.2004, 0.7134], ["Al", 0.7137, 0.0079, 0.733], ["O", 0.4223, 0.2432, 0.6305], ["Al", 0.7583, 0.5752, 0.7073], ["O", 0.3668, 0.4292, 0.7895], ["Al", 0.0389, 0.5838, 0.9157], ["O", 0.2, 0.553, 0.5544], ["O", 0.2291, 0.1688, 0.6345], ["Al", 0.3866, 0.5401, 0.6284], ["O", 0.708, 0.9259, 0.5189], ["Al", 0.8894, 0.3673, 0.5369], ["N", 0.6515, 0.8547, 0.7275], ["O", 0.8103, 0.0599, 0.8767], ["Al", 0.1063, 0.8337, 0.884], ["Al", 0.1463, 0.6211, 0.5992], ["O", 0.5392, 0.7182, 0.9605], ["Al", 0.8803, 0.697, 0.5724], ["O", 0.9522, 0.1742, 0.8101], ["O", 0.4776, 0.0569, 0.6696], ["O", 0.1172, 0.3652, 0.8085], ["O", 0.8048, 0.054, 0.5701], ["Al", 0.024, 0.9952, 0.9404], ["O", 0.035, 0.741, 0.7609], ["O", 0.8817, 0.9683, 0.9534], ["Al", 0.577, 0.1664, 0.7967], ["O", 0.6562, 0.6467, 0.6719], ["Al", 0.039, 0.4587, 0.7747], ["Al", 0.7707, 0.8082, 0.7677], ["Al", 0.3038, 0.1573, 0.8327], ["Al", 0.8247, 0.474, 0.6219], ["O", 0.9652, 0.9934, 0.5217], ["O", 0.4313, 0.2142, 0.8111], ["O", 0.0768, 0.4424, 0.8955], ["O", 0.8988, 0.2729, 0.6632], ["N", 0.6423, 0.7464, 0.8027], ["O", 0.2173, 0.9957, 0.5722], ["O", 0.0262, 0.73, 0.6644], ["N", 0.4384, 0.8442, 0.8135], ["Al", 0.563, 0.3443, 0.6354], ["O", 0.4699, 0.6452, 0.7449], ["Al", 0.1807, 0.8225, 0.6539], ["O", 0.2792, 0.0428, 0.7006], ["Al", 0.6726, 0.0553, 0.5437], ["O", 0.5823, 0.0672, 0.8418], ["O", 0.7519, 0.364, 0.5168], ["O", 0.2573, 0.8523, 0.886], ["O", 0.853, 0.4896, 0.6771], ["Al", 0.4067, 0.3043, 0.7659], ["Al", 0.3454, 0.9258, 0.9223], ["O", 0.5691, 0.2965, 0.7594], ["Al", 0.5259, 0.5705, 0.7006], ["Al", 0.9539, 0.1026, 0.8603], ["O", 0.5723, 0.0563, 0.5878], ["Al", 0.95, 0.8489, 0.6425], ["O", 0.0295, 0.9802, 0.8828], ["N", 0.9177, 0.3328, 0.9648], ["O", 0.5433, 0.6961, 0.8868], ["O", 0.1886, 0.762, 0.6024], ["O", 0.3539, 0.8727, 0.9755], ["Al", 0.4708, 0.6842, 0.5426], ["Al", 0.5919, 0.8203, 0.9202], ["O", 0.359, 0.5423, 0.9481], ["Al", 0.3398, 0.7095, 0.7164], ["O", 0.2197, 0.2198, 0.8728], ["O", 0.0017, 0.2121, 0.8921], ["O", 0.0821, 0.9371, 0.6442], ["O", 0.0352, 0.6949, 0.878], ["N", 0.5013, 0.4726, 0.6577], ["Al", 0.3654, 0.4015, 0.9257], ["Al", 0.0214, 0.2913, 0.6208], ["O", 0.767, 0.5912, 0.8578], ["O", 0.7861, 0.6098, 0.6002], ["Al", 0.0055, 0.7134, 0.8177], ["O", 0.9541, 0.2329, 0.5307], ["O", 0.7175, 0.0526, 0.6727], ["N", 0.3925, 0.2458, 0.7155], ["Al", 0.4421, 0.4619, 0.8417], ["O", 0.4833, 0.913, 0.9004], ["O", 0.1296, 0.8125, 0.826], ["O", 0.1171, 0.6234, 0.9624], ["O", 0.3834, 0.004, 0.5032], ["O", 0.6849, 0.4326, 0.6179], ["O", 0.5753, 0.2849, 0.5809], ["Al", 0.1765, 0.4973, 0.6888], ["O", 0.089, 0.3763, 0.6626], ["O", 0.349, 0.4211, 0.5892], ["O", 0.9706, 0.3302, 0.7516], ["O", 0.3333, 0.8754, 0.6429], ["O", 0.8994, 0.5727, 0.9353], ["Al", 0.1039, 0.2995, 0.5242], ["O", 0.5801, 0.6638, 0.5028], ["O", 0.0799, 0.8528, 0.9438], ["Al", 0.8448, 0.4872, 0.8286], ["Al", 0.7772, 0.1948, 0.6807], ["Al", 0.4484, 0.7761, 0.6226], ["O", 0.6635, 0.9438, 0.9468], ["Al", 0.3524, 0.5742, 0.7753], ["Al", 0.5311, 0.8093, 0.7616], ["O", 0.8432, 0.7553, 0.523], ["O", 0.7892, 0.1773, 0.7346], ["O", 0.1021, 0.6161, 0.4747], ["Al", 0.6184, 0.5686, 0.6218], ["Al", 0.9662, 0.3883, 0.6972], ["O", 0.5844, 0.0861, 0.7487], ["O", 0.0101, 0.6221, 0.572], ["O", 0.3158, 0.4154, 0.8712], ["Al", 0.1992, 0.0636, 0.7466], ["O", 0.4051, 0.8087, 0.5661], ["Al", 0.1755, 0.366, 0.8612], ["O", 0.2929, 0.5432, 0.72], ["O", 0.3497, 0.1859, 0.5578], ["O", 0.0756, 0.1318, 0.7334], ["Al", 0.9873, 0.6695, 0.7158], ["Al", 0.6836, 0.803, 0.6761], ["O", 0.2995, 0.0643, 0.9354], ["Al", 0.0759, 0.5634, 0.5252], ["Al", 0.79, 0.5207, 0.9052], ["Al", 0.1402, 0.0562, 0.617], ["O", 0.8116, 0.9528, 0.7683], ["O", 0.4191, 0.8438, 0.7246], ["N", 0.0037, 0.4343, 0.5076], ["Al", 0.9384, 0.1076, 0.5583], ["N", 0.157, 0.1484, 0.4976], ["O", 0.4108, 0.6039, 0.828], ["Al", 0.2746, 0.0786, 0.529], ["O", 0.5022, 0.4066, 0.5097], ["O", 0.2155, 0.1675, 0.789], ["O", 0.9711, 0.5537, 0.8101], ["Al", 0.4783, 0.174, 0.5854], ["O", 0.0159, 0.1357, 0.6046], ["N", 0.0483, 0.5226, 0.7219], ["Al", 0.2812, 0.8811, 0.8261], ["O", 0.5022, 0.4649, 0.8992], ["O", 0.1373, 0.3086, 0.5799], ["O", 0.2535, 0.321, 0.9479], ["O", 0.4111, 0.675, 0.6663], ["Al", 0.3855, 0.9451, 0.6886], ["O", 0.3814, 0.5899, 0.5136], ["O", 0.9133, 0.8387, 0.5884], ["Al", 0.644, 0.4179, 0.7775], ["Al", 0.694, 0.1508, 0.8653], ["Al", 0.486, 0.6047, 0.9262], ["Al", 0.9576, 0.3421, 0.9097], ["Al", 0.8492, 0.9052, 0.5421], ["Al", 0.7453, 0.7354, 0.8445], ["Al", 0.5998, 0.3646, 0.9236], ["Al", 0.343, 0.1639, 0.6728], ["O", 0.3387, 0.0201, 0.8457], ["Al", 0.4796, 0.9628, 0.8475], ["O", 0.2227, 0.9364, 0.7745], ["O", 0.8671, 0.7696, 0.8159], ["O", 0.8543, 0.4064, 0.8758], ["O", 0.793, 0.4016, 0.7875], ["Al", 0.7833, 0.9472, 0.9127], ["O", 0.6544, 0.2446, 0.903], ["Al", 0.3189, 0.4678, 0.5369]]}, "structure_after_r2scan": {"lattice_angstrom": [[11.782, 0.0, 0.0], [0.0, 11.782, 0.0], [0.0, 0.0, 31.754]], "sites_fractional": [["Ga", 0.0499, 0.0243, 0.4747], ["In", 0.2491, 0.2459, 0.4553], ["Ga", 0.0037, 0.4943, 0.4528], ["In", 0.2255, 0.726, 0.463], ["Ga", 0.4688, 0.999, 0.4573], ["In", 0.7422, 0.2388, 0.4598], ["Ga", 0.5008, 0.5192, 0.4768], ["In", 0.7092, 0.7507, 0.4798], ["As", 0.116, 0.3697, 0.4087], ["As", 0.3912, 0.1377, 0.4102], ["As", 0.111, 0.8786, 0.4199], ["As", 0.388, 0.6258, 0.4198], ["As", 0.6132, 0.3819, 0.419], ["As", 0.8988, 0.1211, 0.4232], ["As", 0.6063, 0.8736, 0.4211], ["As", 0.866, 0.6332, 0.4224], ["Ga", 0.9942, 0.245, 0.3691], ["In", 0.2462, 0.9963, 0.3713], ["Ga", 0.9913, 0.7492, 0.3739], ["In", 0.2564, 0.5055, 0.3703], ["Ga", 0.5126, 0.2628, 0.3682], ["In", 0.7526, 0.0008, 0.3744], ["Ga", 0.4965, 0.7483, 0.3712], ["In", 0.7517, 0.5017, 0.3719], ["As", 0.1151, 0.125, 0.3246], ["As", 0.385, 0.375, 0.3246], ["As", 0.1151, 0.625, 0.3246], ["As", 0.385, 0.875, 0.3246], ["As", 0.6151, 0.125, 0.3246], ["As", 0.885, 0.375, 0.3246], ["As", 0.6151, 0.625, 0.3246], ["As", 0.885, 0.875, 0.3246], ["Ga", 0.0, 0.0, 0.2783], ["In", 0.25, 0.25, 0.2783], ["Ga", 0.0, 0.5, 0.2783], ["In", 0.25, 0.75, 0.2783], ["Ga", 0.5, 0.0, 0.2783], ["In", 0.75, 0.25, 0.2783], ["Ga", 0.5, 0.5, 0.2783], ["In", 0.75, 0.75, 0.2783], ["As", 0.1151, 0.375, 0.2319], ["As", 0.385, 0.125, 0.2319], ["As", 0.1151, 0.875, 0.2319], ["As", 0.385, 0.625, 0.2319], ["As", 0.6151, 0.375, 0.2319], ["As", 0.885, 0.125, 0.2319], ["As", 0.6151, 0.875, 0.2319], ["As", 0.885, 0.625, 0.2319], ["Ga", 0.0, 0.25, 0.1855], ["In", 0.25, 0.0, 0.1855], ["Ga", 0.0, 0.75, 0.1855], ["In", 0.25, 0.5, 0.1855], ["Ga", 0.5, 0.25, 0.1855], ["In", 0.75, 0.0, 0.1855], ["Ga", 0.5, 0.75, 0.1855], ["In", 0.75, 0.5, 0.1855], ["As", 0.1151, 0.125, 0.1391], ["As", 0.385, 0.375, 0.1391], ["As", 0.1151, 0.625, 0.1391], ["As", 0.385, 0.875, 0.1391], ["As", 0.6151, 0.125, 0.1391], ["As", 0.885, 0.375, 0.1391], ["As", 0.6151, 0.625, 0.1391], ["As", 0.885, 0.875, 0.1391], ["Ga", 0.9986, 0.9954, 0.0927], ["In", 0.2496, 0.2536, 0.0925], ["Ga", 0.0055, 0.4981, 0.0903], ["In", 0.2518, 0.7463, 0.0944], ["Ga", 0.5032, 0.9997, 0.0943], ["In", 0.7498, 0.2495, 0.0926], ["Ga", 0.5035, 0.4992, 0.0927], ["In", 0.7571, 0.7399, 0.0901], ["As", 0.1117, 0.3627, 0.0432], ["As", 0.3888, 0.1245, 0.0466], ["As", 0.1227, 0.8724, 0.0469], ["As", 0.3742, 0.6145, 0.0473], ["As", 0.638, 0.3932, 0.0446], ["As", 0.8817, 0.1159, 0.0465], ["As", 0.6053, 0.8669, 0.0488], ["As", 0.9036, 0.6268, 0.0389], ["Ga", 0.0068, 0.2133, 0.9942], ["In", 0.2476, 0.0061, 0.0001], ["Ga", 0.0612, 0.7386, 0.9899], ["In", 0.2344, 0.4989, 0.9957], ["Ga", 0.501, 0.2688, 0.0123], ["In", 0.7532, 0.9762, 0.0027], ["Ga", 0.4595, 0.7663, 0.0054], ["In", 0.835, 0.4529, 0.9926], ["N", 0.1037, 0.1019, 0.9669], ["Al", 0.1703, 0.7812, 0.7619], ["Al", 0.0733, 0.2024, 0.7779], ["O", 0.2228, 0.5408, 0.6413], ["O", 0.695, 0.4556, 0.9419], ["O", 0.5823, 0.4173, 0.8252], ["O", 0.5783, 0.8378, 0.6393], ["O", 0.6343, 0.1557, 0.5104], ["Al", 0.8386, 0.2221, 0.7811], ["Al", 0.6095, 0.3035, 0.5308], ["Al", 0.2802, 0.2648, 0.5991], ["O", 0.4876, 0.309, 0.9571], ["O", 0.8387, 0.6587, 0.7326], ["O", 0.7201, 0.1878, 0.8154], ["Al", 0.6001, 0.9884, 0.6419], ["O", 0.2094, 0.7662, 0.7058], ["O", 0.2743, 0.6807, 0.7731], ["O", 0.6465, 0.4852, 0.7335], ["O", 0.2379, 0.3524, 0.5085], ["Al", 0.2581, 0.8337, 0.5643], ["Al", 0.2153, 0.1695, 0.9302], ["O", 0.2058, 0.8177, 0.5149], ["O", 0.6342, 0.2323, 0.6735], ["O", 0.8191, 0.8188, 0.6642], ["O", 0.9153, 0.369, 0.5931], ["O", 0.7343, 0.7989, 0.8915], ["Al", 0.5112, 0.6954, 0.8334], ["N", 0.4994, 0.6149, 0.5958], ["Al", 0.5397, 0.1736, 0.7134], ["Al", 0.7178, 0.9873, 0.7329], ["O", 0.42, 0.2239, 0.6319], ["Al", 0.7588, 0.5544, 0.7083], ["O", 0.3698, 0.4092, 0.7901], ["Al", 0.0417, 0.5657, 0.916], ["O", 0.1959, 0.5418, 0.5564], ["O", 0.2245, 0.1537, 0.6361], ["Al", 0.386, 0.5229, 0.6297], ["O", 0.7066, 0.9092, 0.5196], ["Al", 0.8881, 0.351, 0.5378], ["N", 0.6529, 0.8346, 0.7281], ["O", 0.8125, 0.0391, 0.877], ["Al", 0.1088, 0.8155, 0.8843], ["Al", 0.1405, 0.6071, 0.602], ["O", 0.544, 0.701, 0.9617], ["Al", 0.8749, 0.6805, 0.5742], ["O", 0.9545, 0.1544, 0.8106], ["O", 0.4805, 0.0381, 0.6714], ["O", 0.1204, 0.3463, 0.8092], ["O", 0.8033, 0.0379, 0.5703], ["Al", 0.0281, 0.9803, 0.9404], ["O", 0.0366, 0.7206, 0.7614], ["O", 0.8859, 0.9521, 0.9543], ["Al", 0.5798, 0.1457, 0.7971], ["O", 0.6561, 0.6259, 0.6733], ["Al", 0.0412, 0.4392, 0.7754], ["Al", 0.7734, 0.7881, 0.7676], ["Al", 0.3053, 0.1375, 0.834], ["Al", 0.8234, 0.4543, 0.6229], ["O", 0.9629, 0.9771, 0.5218], ["O", 0.4331, 0.1937, 0.8124], ["O", 0.0802, 0.4236, 0.8964], ["O", 0.8993, 0.2533, 0.6641], ["N", 0.6439, 0.7273, 0.803], ["O", 0.2173, 0.9811, 0.5742], ["O", 0.0261, 0.7084, 0.6645], ["N", 0.4405, 0.8254, 0.8142], ["Al", 0.5624, 0.324, 0.6366], ["O", 0.4703, 0.6244, 0.745], ["Al", 0.184, 0.8068, 0.6545], ["O", 0.2785, 0.0217, 0.7005], ["Al", 0.6706, 0.0385, 0.5443], ["O", 0.5846, 0.0475, 0.8426], ["O", 0.7502, 0.3471, 0.5182], ["O", 0.2594, 0.8336, 0.8868], ["O", 0.8528, 0.4691, 0.6779], ["Al", 0.4101, 0.2836, 0.767], ["Al", 0.3479, 0.9081, 0.9227], ["O", 0.5705, 0.2737, 0.7599], ["Al", 0.5278, 0.549, 0.7015], ["Al", 0.9555, 0.083, 0.8605], ["O", 0.5709, 0.0389, 0.5886], ["Al", 0.9507, 0.8295, 0.6437], ["O", 0.0324, 0.9622, 0.8829], ["N", 0.9213, 0.3191, 0.9651], ["O", 0.5455, 0.6784, 0.8875], ["O", 0.1863, 0.7475, 0.6026], ["O", 0.3558, 0.8566, 0.9762], ["Al", 0.4692, 0.6659, 0.5436], ["Al", 0.5955, 0.802, 0.9209], ["O", 0.3648, 0.5251, 0.9495], ["Al", 0.3407, 0.6901, 0.7168], ["O", 0.2223, 0.2025, 0.8742], ["O", 0.9988, 0.1919, 0.893], ["O", 0.0817, 0.9189, 0.6456], ["O", 0.0383, 0.6767, 0.8786], ["N", 0.5012, 0.4532, 0.6583], ["Al", 0.3696, 0.3844, 0.9265], ["Al", 0.0205, 0.2727, 0.6218], ["O", 0.7687, 0.5724, 0.8579], ["O", 0.7814, 0.5903, 0.6013], ["Al", 0.0069, 0.6945, 0.8181], ["O", 0.9529, 0.2168, 0.531], ["O", 0.7192, 0.032, 0.6729], ["N", 0.3915, 0.2221, 0.7175], ["Al", 0.4446, 0.4429, 0.8421], ["O", 0.4863, 0.8946, 0.9014], ["O", 0.1319, 0.7936, 0.8263], ["O", 0.1189, 0.6079, 0.9628], ["O", 0.3873, 0.996, 0.5039], ["O", 0.6843, 0.4117, 0.6193], ["O", 0.5722, 0.2662, 0.5817], ["Al", 0.1753, 0.4787, 0.6896], ["O", 0.0895, 0.3574, 0.6634], ["O", 0.3451, 0.4042, 0.5905], ["O", 0.9723, 0.3102, 0.7525], ["O", 0.335, 0.8574, 0.6435], ["O", 0.9021, 0.5567, 0.9358], ["Al", 0.1016, 0.2828, 0.5251], ["O", 0.577, 0.6492, 0.5031], ["O", 0.0834, 0.8372, 0.9441], ["Al", 0.846, 0.4681, 0.8287], ["Al", 0.7775, 0.1748, 0.6812], ["Al", 0.4488, 0.7564, 0.6232], ["O", 0.6682, 0.9249, 0.9475], ["Al", 0.3535, 0.5536, 0.7753], ["Al", 0.533, 0.7922, 0.7624], ["O", 0.839, 0.7379, 0.5246], ["O", 0.7909, 0.1561, 0.735], ["O", 0.0985, 0.6071, 0.4779], ["Al", 0.6182, 0.5483, 0.6225], ["Al", 0.9667, 0.3684, 0.698], ["O", 0.5871, 0.0634, 0.7497], ["O", 0.0048, 0.6057, 0.5744], ["O", 0.3188, 0.3977, 0.8722], ["Al", 0.2012, 0.0445, 0.7473], ["O", 0.4028, 0.7898, 0.567], ["Al", 0.1791, 0.3482, 0.8617], ["O", 0.2922, 0.5222, 0.7208], ["O", 0.3462, 0.17, 0.5591], ["O", 0.0794, 0.1145, 0.7336], ["Al", 0.9878, 0.6494, 0.7163], ["Al", 0.6838, 0.7821, 0.6767], ["O", 0.3041, 0.0469, 0.936], ["Al", 0.0712, 0.5487, 0.5276], ["Al", 0.7932, 0.504, 0.9054], ["Al", 0.1378, 0.0394, 0.6185], ["O", 0.8192, 0.9307, 0.7662], ["O", 0.4203, 0.8244, 0.7253], ["N", 0.0008, 0.4202, 0.5081], ["Al", 0.9368, 0.0913, 0.5585], ["N", 0.156, 0.1341, 0.4985], ["O", 0.4142, 0.5843, 0.8279], ["Al", 0.2732, 0.0623, 0.5298], ["O", 0.5043, 0.388, 0.509], ["O", 0.2148, 0.1448, 0.7911], ["O", 0.9731, 0.5341, 0.8109], ["Al", 0.4749, 0.1556, 0.5865], ["O", 0.0141, 0.1179, 0.6049], ["N", 0.0478, 0.5026, 0.7227], ["Al", 0.2834, 0.8619, 0.8264], ["O", 0.5053, 0.4484, 0.8997], ["O", 0.1349, 0.2911, 0.5807], ["O", 0.2595, 0.304, 0.9498], ["O", 0.4094, 0.6564, 0.6665], ["Al", 0.3872, 0.9262, 0.6894], ["O", 0.38, 0.5706, 0.5149], ["O", 0.9111, 0.8225, 0.5896], ["Al", 0.6455, 0.3945, 0.7782], ["Al", 0.6966, 0.1305, 0.8658], ["Al", 0.491, 0.5874, 0.9271], ["Al", 0.9599, 0.3239, 0.9097], ["Al", 0.8479, 0.8884, 0.5431], ["Al", 0.7471, 0.7164, 0.8446], ["Al", 0.6039, 0.347, 0.923], ["Al", 0.339, 0.1464, 0.6739], ["O", 0.3409, 0.0005, 0.847], ["Al", 0.4818, 0.9433, 0.8482], ["O", 0.2254, 0.9168, 0.7749], ["O", 0.8689, 0.7507, 0.8164], ["O", 0.8574, 0.3894, 0.8763], ["O", 0.7947, 0.3807, 0.7881], ["Al", 0.7879, 0.9268, 0.9133], ["O", 0.6584, 0.2253, 0.9034], ["Al", 0.3111, 0.4543, 0.5393]]}, "definitions": "The barrier for holes is the channel's valence edge less the insulator's, and that for electrons is the insulator's conduction edge less the channel's. By our own rule, the glass's valence edge passes over one filled level for every 20 anions, which in oxides usually puts it 0.2 to 0.7 eV under the highest, and with nitrogen can put it further. Its conduction edge passes over up to as many empty levels that are spread over fewer than ten atoms.", "run_times": ["r²SCAN and HSE06 on the channel's crystal in our DFT code (8 atoms): 279 s on 16 vCPUs (AMD EPYC).", "melt, quench and vibrations of the glass with PET-MAD, 6 runs (124 atoms): 1,336 to 3,092 s each on 4 vCPUs (AMD EPYC, Intel Xeon).", "r²SCAN relaxation of the glass in our DFT code, 6 runs (124 atoms): 96 to 401 s each on 16 vCPUs (AMD EPYC, Intel Xeon).", "levels of the glass in our DFT code, once with HSE06 and twice with dielectric-dependent PBE0, 6 runs (124 atoms): 102 to 258 s each on 16 vCPUs (AMD EPYC, Intel Xeon).", "melt and quench of the insulator on the channel with PET-MAD, 10 runs (272 atoms): 821 to 1,471 s each on 16 vCPUs (AMD EPYC, Intel Xeon).", "r²SCAN relaxation of the stack in our DFT code, 10 runs (272 atoms): 190 to 401 s each on 16 vCPUs (AMD EPYC)."]}